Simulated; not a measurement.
{"formula": "Rb4CrBr6", "space_group": "P4/mnc", "property": "Bader charges", "method": {"name": "r²SCAN+U+rVV10 (U = 1 eV on Cr), with Bader's analysis of the density", "program": "our DFT code", "known_error": "In our tests on over 100 crystals, our DFT code's and VASP's mean charges of an element differed by 0.01 e in the median, and by about 0.3 e at most, in perchlorates, where our DFT code's match a calculation with all the electrons."}, "notes": ["Sites are numbered by element in the order of the structure's list, and are given only where an element's atoms differ by 0.05 e or more.", "A Bader charge is not an oxidation state: in a salt it's usually smaller, and in an alloy it also counts how the atoms share the space.", "Our own script averages the atoms' charges, and gives any maximum of the density on a bond between two like atoms of a non-metal or metalloid to those atoms.", "The remaining notes are on the crystal's structure and ground state.", "In our tests on five chlorides and bromides, the gap in r²SCAN with a U was up to 1.5 eV too narrow.", "r²SCAN+U+rVV10 can choose the wrong magnetic order, or give one to a crystal that really has none."], "caution": "The crystal's structure or ground state is in some doubt; see the notes after the results.", "structure": {"cell": {"a": 8.961, "c": 9.294}, "sites": [["Rb", "8g", 0.1527, 0.6527, 0.25], ["Cr", "2a", 0, 0, 0], ["Br", "4e", 0, 0, 0.2728], ["Br", "8h", 0.1151, 0.2982, 0]], "relaxed_in": "r²SCAN+U+rVV10 (U = 1 eV on Cr)", "starting_structure": "a calculated one from the Alexandria database"}, "values": {"mean_charges_e": {"Rb": 0.84, "Cr": 1.28, "Br": -0.77}, "charges_of_unlike_sites_e": {"Br1": -0.73, "Br2": -0.79}, "mean_basin_volumes_Å3": {"Rb": 27.8, "Cr": 13.2, "Br": 40.9}}, "ground_state": {"method": "r²SCAN+U+rVV10", "program": "our DFT code", "energy_above_hull_meV_per_atom": 17, "magnetic_order": "ferromagnetic", "kind_of_order_is_decided_in_this_method": false}, "notes_on_the_results": {"notes": ["The remaining notes are on the crystal's structure and ground state.", "The magnetic order is undecided, since the lowest states are too close to rank with confidence. The spins lie 7.9 Å or more apart and hardly couple, so they would be paramagnetic at all but the lowest temperatures.", "The gap depends on the order: in r²SCAN+U+rVV10 and on the same k-points, another state, with opposed spins and no net moment, has a gap that is 0.09 eV wider."]}, "run_times": {"this_property": ["Our DFT code, r²SCAN+U+rVV10 single point with Bader charges (22 atoms, 54 k-points, spin-polarised): 47 s on 16 vCPUs (Intel Xeon)."]}}